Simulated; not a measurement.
{"formula": "LaRhIrSnP", "space_group": "P4/nmm", "property": "plasma frequency and Fermi velocity", "method": {"name": "r²SCAN", "program": "The DFT code and BoltzTraP2 26.3.1", "known_error": "In our tests on 28 metals, its plasma frequencies missed the measured ones by 13% in the median and were mostly too high, most of all in the magnets Fe and FeSn, at 1.7 and 2.6 times the measured."}, "notes": ["BoltzTraP2 interpolated the bands from 115 irreducible k-points. The sums over the Fermi surface are at 300 K, without spin–orbit coupling. The plasma frequency is Drude's, unscreened. All electrons are taken to have one mean free path λ, which isn't calculated. Correlations that make electrons heavier are left out."], "structure": {"origin_choice": 2, "cell": {"a": 4.408, "c": 10.089}, "sites": [["La", "2c", 0.25, 0.25, 0.2748], ["Rh", "2c", 0.25, 0.25, 0.591], ["Ir", "2a", 0.75, 0.25, 0], ["Sn", "2c", 0.25, 0.25, 0.8573], ["P", "2b", 0.75, 0.25, 0.5]], "relaxed_in": "r²SCAN", "starting_structure": "a calculated one from the Open Quantum Materials Database"}, "values": {"plasma_frequency_eV": 3.69, "rms_fermi_velocity_1e5_m_per_s": 5.36, "resistivity_times_mean_free_path_1e-16_ohm_m2": 20.3, "lowest_plasma_frequency_eV": 2.93, "highest_plasma_frequency_eV": 4.02, "resistivity_times_mean_free_path_along_best_axis_1e-16_ohm_m2": 17.0, "resistivity_times_mean_free_path_along_worst_axis_1e-16_ohm_m2": 33.0}, "ground_state": {"method": "r²SCAN", "program": "dft", "energy_above_hull_meV_per_atom": 59, "magnetic_order": "none"}, "notes_on_the_results": {"notes": ["The plasma frequency is 4.02 eV in the ab plane and 2.93 along c, with a root mean square of 3.69. On their own k-mesh, these sums have 0.36 states per eV and atom at the Fermi level.", "The resistivity times λ is 17.0 × 10⁻¹⁶ Ω m² in the ab plane and 33.0 along c, with a harmonic mean of 20.3."]}, "run_times": {"this_property": ["r²SCAN single point with band energies (10 atoms, 256 k-points, bands at 50 k-points): 27 s on 4 vCPUs (Intel Xeon).", "r²SCAN single point with band energies, 2 runs (10 atoms, 256 k-points): 15 s (bands at 115 k-points) and 20 s (bands at 320 k-points) on 16 vCPUs (Intel Xeon).", "BoltzTraP2, band interpolation and Boltzmann transport, 2 runs (10 atoms, 6 bands): 4 s (50 irreducible k-points) and 4 s (115 irreducible k-points) on 4 vCPUs (AMD EPYC).", "Together these used 12 vCPU-minutes."]}}